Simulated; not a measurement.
{"title": "Selective deposition: binding and first reactions of BuSH [butanethiol] on TiN(111), with a full layer of F in the places of the next N", "notation": "A star marks what is bound to the surface.", "series": [{"series": "Selective deposition: BuSH [butanethiol] on each surface", "what_changes": "the surface"}, {"series": "Selective deposition: each inhibitor on TiN(111), with a full layer of F in the places of the next N", "what_changes": "the inhibitor"}], "method": {"slab": "The slab was cut from the bulk crystal, with 7 atomic layers, of which 4 are Ti. The lowest 3 are held at the bulk's places. A held layer of O covers its back. For this record DFT relaxed all but the 48 held atoms of the slab's 108 (Ti₄₈N₃₆O₁₂F₁₂), in a periodic cell of 10.35 by 10.35 Å at 120° (0.93 nm²) that is 30 Å high.", "dft": "Plane-wave PAW DFT, with a cutoff of 570 eV (around which the plane waves fade out), a 3×3 mesh of k-points shifted from Γ by 0.5 and 0.5 of a step, Gaussian smearing of 0.2 eV and a dipole correction. Each gas is one molecule in a box, at the same cutoff. Structures were converged on r²SCAN+rVV10's own forces, to 0.03 eV/Å unless a doubt says otherwise, by our optimiser, in which a learned potential only chooses the next point. Each energy is then a single point with a search for lower electronic states, magnetic ones included. The values in optB88-vdW, rev-vdW-DF2 and RPBE are such single points on r²SCAN+rVV10's structures, and not those methods' own minima or saddles. RPBE has no dispersion term, so can put a state that dispersion binds, as it does a large adsorbed molecule, far too high.", "search_for_poses": "Poses of the whole molecule were proposed by the learned potential PET-MAD-S 1.6.0 and another learned potential, from 240 starts and by brief heating. DFT relaxed 6 of the lowest. The bound state is the lowest that stayed whole, of those and of the reactions' own starts, and a lower one may exist.", "search_for_reactions": "The sorts of reaction were chosen by rule, from the molecule's groups and the face's sites. Each was searched with the potential PET-MAD (PET-MAD-S 1.6, learned from r²SCAN without spin), with D3(BJ) added, from many docked starts at a few sites of each kind and from the lowest poses, by climbing from half-made bonds and by driving them. DFT followed the likeliest paths of the likeliest sorts, going by their tops and by how firmly their products are held. A product is its own path's, and a lower one may lie at another site. A saddle has a negative curvature in DFT, and was followed down on both sides. No barrier was searched for between the gas, the bound state and a path's own start. A lower path, or another reaction altogether, may exist.", "warnings": "The optimiser's points go through the program's interface for dynamics, which can warn of a trajectory's energy whenever the search jumps to an unrelated structure. A real change of electronic state at a given structure shows against its single point, and is then listed as a doubt.", "states": "All of these are r²SCAN+rVV10's, unless a key names another method. An atom's number is its place in the cell, and a bonded neighbour is any atom within about 1.3 times the sum of the covalent radii, which at a saddle can be a mere contact. Energies count from the surface before the step, with any arriving gas far away. An imaginary wavenumber is from DFT's curvature along a direction that the optimiser's model gave, so its size is a lower limit. Where a molecule has no bound empty level, its LUMO is a state of its box. The dipole is the whole cell's, and is positive where its positive end is on top. Lists of vibrations hold the other atoms still, and so can give a smaller imaginary one. Positions are those of the molecule and the atoms that hold it, with the vacuum along +z."}, "known_errors": ["This method's transition states missed our check against measurements: r²SCAN+rVV10 put 18 of 19, mostly of small molecules on silicon and metals, lower against the gas than experiments do, and was off by 0.38 eV on average (76% of their mean size, or 3.7 decades in a rate at 250 °C), and rev-vdW-DF2 by 0.30 eV (59%). A second check judged r²SCAN+rVV10's mean errors by pass marks that we fixed beforehand. Its measurements are mostly of small molecules, and its desorptions mostly of weakly bound ones, near 200 K. The 55 free-energy barriers to desorption from metals were 22% off, mostly too high, which passes, but is no better than guessing one value for all (rev-vdW-DF2 was 30% off, mostly too low, and misses). Without Au and Ag r²SCAN+rVV10's error is 32%, which would miss. The 31 on bare oxides and graphite were 18% off, which passes (rev-vdW-DF2 was 29% off, and misses). The 20 prefactors of desorption were 1.5 decades off, mostly too high, which only just passes, but is no better than guessing one value for all. The 16 free-energy barriers to a first reaction on metals were 26% off, mostly too low, which misses (rev-vdW-DF2 was 26% off, mostly too low, and misses). The 14 free-energy barriers to a layer's decomposition on metals were 51% off, mostly too high, which misses, and is no better than guessing one value for all (rev-vdW-DF2 was 50% off, and misses). The worst was four times too high, in a perfect layer that left its fragments no free site, and 3 more layers gave no value. The 10 chances that a precursor reacts at a collision were 4.2 decades off, too high in 8, which misses, and is no better than guessing one value for all (rev-vdW-DF2 was 4.0 decades off, too high in 8, and misses). About half of those references are our estimates from the dose that saturates a face, whereas the calculation is for its best site. The 12 chances that H₂ or CH₄ reacts at a collision with a metal were 1.6 decades off, too high in 12, which passes (rev-vdW-DF2 was 1.0 decades off, too high in 10, and passes). The 43 full layers' densities were 27% off, which misses. On metals the outcome was right for 42 of 43 molecules that react on heating, and 18 of 27 that leave whole, which misses. Another 5 of its slowest cases hadn't ended. No rate was checked for a precursor of Mo, Ru or Hf, on a native oxide, or for any precursor on a layer.", "In r²SCAN+rVV10, 39 bound states moved by 0.02 eV on average (1% of the binding), and by 0.2 eV at most. The tops of 34 fastest reactions moved by 0.11 eV (11% of the barrier): four were lower by 0.1 to 0.5 eV, and three were higher, the worst by 0.8 and 1.2 eV. Once a slower reaction's top fell by 0.5 eV, which made it the fastest. Both searches share their potentials and their rules for sites, so they can miss the same path.", "Outside the rates, energies are electronic ones, extrapolated to no smearing, with no zero-point, thermal or entropy terms and no spin–orbit coupling. They hold for this slab and coverage, and the slab's size wasn't varied for this case.", "The face is one ideal slab, without steps, defects or impurities other than any that its description names, and it carries one such molecule in each cell.", "These are calculated steps on ideal slabs, and no forecast of whether or where a film grows, even where the methods agree. A rule that we built on such steps called 22 of 50 published cases of selective deposition rightly (44%), where always saying “no selectivity” gets 25."], "doubts": ["The full, ordered layer is an idealised ending."], "binding": {"value": {"quantity": "adsorption energy, which is negative where it binds. With its sign turned it's the barrier to desorption, if none lies in the way of adsorption", "eV": {"r²SCAN+rVV10": -0.45, "optB88-vdW": -0.57, "rev-vdW-DF2": -0.38, "RPBE": 0.28}, "agreement": "The slab's 3 methods with dispersion agree on the sign, and span 0.19 eV, or 42% of r²SCAN+rVV10's value. RPBE, without dispersion, has the opposite sign to r²SCAN+rVV10."}, "relaxed_poses_above_the_lowest_in_r²SCAN+rVV10_eV": "0.00, 0.00, 0.01, 0.01, 0.01, 0.01. These are the relaxations' own energies, before any search for a lower magnetic state.", "held_by": "no bond or hydrogen bond, going by distances", "shortest_distances_Å": {"its H to the face's F": 2.52}, "states": {"the surface alone": {"bonded_neighbours_Å": {"F91": "Ti83 2.13, Ti82 2.13, Ti79 2.13", "F94": "Ti73 2.13, Ti84 2.13, Ti82 2.13"}, "bader_charges_e": {"F91": -0.79, "F94": -0.79}, "work_function_eV": 4.31, "dipole_e_Å": 0.85}, "the free molecule": {"bonded_neighbours_Å": {"S113": "H123 1.34, C112 1.82", "H122": "C112 1.09", "H123": "S113 1.34"}, "bader_charges_e": {"S113": 0.0, "H122": 0.01, "H123": -0.06}, "homo_lumo_gap_eV": {"r²SCAN+rVV10": 5.37}}, "the bound molecule": {"bonded_neighbours_Å": {"F91": "Ti83 2.13, Ti79 2.13, Ti82 2.14", "F94": "Ti82 2.13, Ti84 2.13, Ti73 2.13", "S113": "H123 1.34, C112 1.82", "H122": "C112 1.09", "H123": "S113 1.34"}, "bader_charges_e": {"F91": -0.8, "F94": -0.8, "S113": 0.0, "H122": 0.01, "H123": -0.05, "sum over the atoms from the gas": 0.03}, "work_function_eV": 4.51, "dipole_e_Å": 0.75}}, "vibrations": {"method": "r²SCAN+rVV10, harmonic, with imaginary wavenumbers written as negative", "moving_atoms": "C4H10S", "zero_point_energy_less_the_reactants_eV": 0.02, "wavenumbers_per_cm": [3092, 3091, 3087, 3053, 3037, 3032, 3017, 3009, 2997, 2680, 1501, 1490, 1487, 1475, 1463, 1397, 1372, 1325, 1322, 1304, 1249, 1228, 1131, 1103, 1062, 1024, 952, 903, 854, 764, 732, 709, 394, 335, 254, 237, 160, 154, 127, 119, 68, 58, 23, 13, -7]}, "positions_Å": "Ti73 6.03 7.47 14.17; Ti79 0.86 7.46 14.17; Ti82 3.45 5.98 14.16; Ti83 3.45 8.95 14.16; Ti84 6.04 4.47 14.16; F91 2.58 7.47 15.42; F94 5.17 5.96 15.41; C109 1.55 4.10 18.47; C110 2.22 5.47 18.41; C111 3.74 5.38 18.50; C112 4.40 6.75 18.41; S113 6.21 6.72 18.57; H114 1.92 3.45 17.67; H115 1.75 3.61 19.42; H116 0.46 4.19 18.36; H117 1.84 6.10 19.23; H118 1.93 5.99 17.49; H119 4.03 4.89 19.43; H120 4.11 4.75 17.68; H121 4.07 7.38 19.24; H122 4.12 7.26 17.49; H123 6.44 5.83 17.59"}, "reactions": [{"sort": "condensation of its S–H with the face's F", "equation": "F* + BuSH → SBu* + HF", "reacting_bonds": {"where_the_path's_search_began": "in place of a F atom bonded to three Ti", "bonds_to_form": ["H123–F86", "S113–Ti74"], "bonds_to_break": ["H123–S113"], "bonds_free_to_break_or_stay": ["F86–Ti74", "F86–Ti77", "F86–Ti81"]}, "outcome": "Two saddles were found on the path.", "values": [{"quantity": "barrier, from the bound molecule to the highest saddle", "eV": {"r²SCAN+rVV10": 1.41, "optB88-vdW": 1.72, "rev-vdW-DF2": 1.61, "RPBE": 2.01}, "agreement": "The slab's 3 methods with dispersion span 0.31 eV, or 22% of r²SCAN+rVV10's value."}, {"quantity": "energy of the highest saddle, from the reactants apart", "eV": {"r²SCAN+rVV10": 0.96, "optB88-vdW": 1.15, "rev-vdW-DF2": 1.23, "RPBE": 2.29}, "agreement": "The slab's 3 methods with dispersion agree on the sign, and span 0.27 eV, or 28% of r²SCAN+rVV10's value. RPBE, without dispersion, has the same sign as r²SCAN+rVV10."}, {"quantity": "reaction energy with all the products on the surface, from the reactants apart", "eV": {"r²SCAN+rVV10": -0.36, "optB88-vdW": -0.26, "rev-vdW-DF2": -0.22, "RPBE": 0.43}, "agreement": "The slab's 3 methods with dispersion agree on the sign, and span 0.14 eV, or 39% of r²SCAN+rVV10's value. RPBE, without dispersion, has the opposite sign to r²SCAN+rVV10."}, {"quantity": "reaction energy with the by-product in the gas, from the reactants apart", "eV": {"r²SCAN+rVV10": -0.01, "optB88-vdW": 0.08, "rev-vdW-DF2": 0.09, "RPBE": 0.53}, "agreement": "The slab's 3 methods with dispersion lie on both sides of zero, and span 0.10 eV."}, {"quantity": "desorption energy of the by-product, which includes the surface's relaxation afterwards, with no barrier searched for", "eV": {"r²SCAN+rVV10": 0.35, "optB88-vdW": 0.34, "rev-vdW-DF2": 0.3, "RPBE": 0.1}, "agreement": "The slab's 3 methods with dispersion agree on the sign, and span 0.05 eV, or 14% of r²SCAN+rVV10's value. RPBE, without dispersion, has the same sign as r²SCAN+rVV10."}], "states": [{"state": "the path's start", "is": "a minimum", "energy_eV": -0.45, "lengths_Å": {"H123–F86": 4.45, "S113–Ti74": 4.67, "H123–S113": 1.34, "F86–Ti74": 2.13, "F86–Ti77": 2.12, "F86–Ti81": 2.13}, "bonded_neighbours_Å": {"Ti74": "N71 2.03, N62 2.04, N61 2.04, F86 2.13, F95 2.13, F87 2.14", "Ti77": "N64 2.03, N65 2.04, N61 2.04, F86 2.12, F85 2.13, F89 2.13", "Ti81": "N69 2.04, N65 2.04, N62 2.04, F86 2.13, F93 2.13, F90 2.14", "F86": "Ti77 2.12, Ti81 2.13, Ti74 2.13", "S113": "H123 1.34, C112 1.82", "H123": "S113 1.34"}, "bader_charges_e": {"Ti74": 1.8, "Ti77": 1.8, "Ti81": 1.8, "F86": -0.79, "S113": 0.01, "H123": -0.06, "sum over the atoms from the gas": 0.03}, "work_function_eV": 4.05, "dipole_e_Å": 0.98}, {"state": "saddle 1", "is": "a saddle", "energy_eV": 0.96, "lengths_Å": {"H123–F86": 2.01, "S113–Ti74": 2.78, "H123–S113": 1.34, "F86–Ti74": 3.29, "F86–Ti77": 1.85, "F86–Ti81": 3.32}, "angles_deg": {"S113–H123–F86": 93, "Ti74–F86–H123": 88, "Ti77–F86–H123": 134, "Ti81–F86–H123": 75, "H123–S113–Ti74": 132, "F86–Ti74–S113": 47}, "imaginary_wavenumber_per_cm": 67, "bonded_neighbours_Å": {"Ti74": "N62 2.04, N61 2.07, N71 2.15, F95 2.15, F87 2.17, S113 2.78", "Ti77": "F86 1.85, F89 2.34, F85 2.39, N61 2.05, N65 2.05, N64 2.14", "Ti81": "N62 2.04, N65 2.08, N69 2.19, F93 2.16, F90 2.17, S113 2.67", "F86": "Ti77 1.85", "S113": "H123 1.34, C112 1.82, Ti81 2.67, Ti74 2.78", "H123": "S113 1.34"}, "bader_charges_e": {"Ti74": 1.6, "Ti77": 1.75, "Ti81": 1.58, "F86": -0.71, "S113": -0.11, "H123": 0.07}, "work_function_eV": 3.54, "dipole_e_Å": 1.24}, {"state": "intermediate 1", "is": "a minimum", "energy_eV": 0.89, "lengths_Å": {"H123–F86": 1.84, "S113–Ti74": 2.45, "H123–S113": 1.35, "F86–Ti74": 3.76, "F86–Ti77": 1.85, "F86–Ti81": 3.51}, "other_bonds_since_the_reactants": "Ti81–S113 formed, and Ti77–F89 parted"}, {"state": "saddle 2", "is": "a saddle", "energy_eV": 0.96, "lengths_Å": {"H123–F86": 1.35, "S113–Ti74": 2.47, "H123–S113": 1.42, "F86–Ti74": 3.64, "F86–Ti77": 1.98, "F86–Ti81": 3.63}, "angles_deg": {"S113–H123–F86": 134, "Ti74–F86–H123": 64, "Ti77–F86–H123": 108, "Ti81–F86–H123": 62, "H123–S113–Ti74": 112, "F86–Ti74–S113": 45}, "imaginary_wavenumber_per_cm": 444, "bonded_neighbours_Å": {"Ti74": "N62 2.05, N61 2.07, N71 2.18, F95 2.17, F87 2.19, S113 2.47", "Ti77": "F86 1.98, F85 2.33, F89 2.34, N61 2.09, N65 2.09, N64 2.14", "Ti81": "N62 2.05, N65 2.06, N69 2.19, F93 2.17, F90 2.20, S113 2.46", "F86": "Ti77 1.98", "S113": "H123 1.42, C112 1.84, Ti81 2.46, Ti74 2.47", "H123": "S113 1.42"}, "bader_charges_e": {"Ti74": 1.62, "Ti77": 1.69, "Ti81": 1.62, "F86": -0.71, "S113": -0.52, "H123": 0.36}, "work_function_eV": 3.64, "dipole_e_Å": 1.18}, {"state": "the path's end", "is": "a minimum", "energy_eV": -0.36, "lengths_Å": {"H123–F86": 0.93, "S113–Ti74": 2.38, "H123–S113": 3.29, "F86–Ti74": 5.8, "F86–Ti77": 4.11, "F86–Ti81": 5.22}, "bonded_neighbours_Å": {"Ti74": "N61 2.05, N62 2.05, N71 2.14, F95 2.16, F87 2.17, S113 2.38", "Ti77": "N61 2.04, N65 2.05, N64 2.14, F85 2.16, F89 2.21, S113 2.39", "Ti81": "N62 2.04, N65 2.04, N69 2.14, F90 2.17, F93 2.17, S113 2.38", "F86": "H123 0.93", "S113": "C112 1.85, Ti74 2.38, Ti81 2.38, Ti77 2.39", "H123": "F86 0.93"}, "bader_charges_e": {"Ti74": 1.7, "Ti77": 1.69, "Ti81": 1.71, "F86": -0.76, "S113": -0.81, "H123": 0.74}, "work_function_eV": 3.99, "dipole_e_Å": 1.01, "other_bonds_since_the_reactants": "Ti77–S113 and Ti81–S113 formed"}, {"state": "the surface after the step", "is": "a minimum", "lengths_Å": {"S113–Ti74": 2.38}, "bonded_neighbours_Å": {"Ti74": "N61 2.05, N62 2.05, N71 2.14, F95 2.17, F87 2.17, S113 2.38", "Ti77": "N61 2.05, N65 2.05, N64 2.14, F85 2.17, F89 2.17, S113 2.38", "Ti81": "N62 2.04, N65 2.04, N69 2.14, F93 2.17, F90 2.18, S113 2.37", "S113": "C112 1.85, Ti81 2.37, Ti74 2.38, Ti77 2.38"}, "bader_charges_e": {"Ti74": 1.7, "Ti77": 1.7, "Ti81": 1.7, "S113": -0.81}, "work_function_eV": 3.39, "dipole_e_Å": 1.31, "other_bonds_since_the_reactants": "Ti77–S113 and Ti81–S113 formed"}, {"state": "the leaving gas", "is": "a molecule of HF", "lengths_Å": {"H123–F86": 0.92}, "bonded_neighbours_Å": {"F86": "H123 0.92", "H123": "F86 0.92"}, "bader_charges_e": {"F86": -0.72, "H123": 0.72}, "homo_lumo_gap_eV": {"r²SCAN+rVV10": 9.73}}], "vibrations_at_its_top": {"method": "r²SCAN+rVV10, harmonic, with imaginary wavenumbers written as negative", "moving_atoms": "C4H10FS", "zero_point_energy_less_the_reactants_eV": 0.06, "wavenumbers_per_cm": [3123, 3097, 3088, 3078, 3053, 3037, 3016, 3013, 3000, 2698, 1502, 1492, 1487, 1478, 1462, 1401, 1376, 1336, 1322, 1299, 1250, 1226, 1122, 1100, 1062, 1024, 947, 902, 865, 766, 733, 699, 497, 414, 371, 348, 273, 254, 250, 225, 212, 168, 144, 95, 86, 32, 18, -10]}, "positions_Å": {"saddle 1": "N61 1.74 -0.01 13.16; N62 1.72 2.99 13.08; N64 4.29 -1.46 13.13; N65 4.30 1.48 13.16; N69 4.28 4.44 13.10; N71 -0.81 1.50 13.10; Ti74 0.97 1.53 14.30; Ti77 3.41 0.06 14.34; Ti81 3.33 2.90 14.33; F85 2.42 -1.84 15.38; F86 3.29 0.16 16.19; F87 -0.12 3.07 15.38; F89 5.51 -0.02 15.39; F90 2.57 4.67 15.32; F93 5.22 3.00 15.40; F95 -0.03 -0.03 15.39; C109 3.81 6.78 18.98; C110 2.59 5.94 18.63; C111 2.98 4.53 18.20; C112 1.77 3.73 17.74; S113 2.19 2.31 16.67; H114 4.38 6.34 19.80; H115 4.47 6.87 18.12; H116 3.52 7.79 19.29; H117 2.04 6.42 17.82; H118 1.91 5.89 19.49; H119 3.71 4.60 17.38; H120 3.48 4.00 19.01; H121 1.08 4.35 17.16; H122 1.20 3.32 18.58; H123 3.03 1.67 17.49", "the surface after the step": "N61 1.73 0.00 13.09; N62 1.72 2.99 13.09; N64 4.30 -1.48 13.10; N65 4.31 1.49 13.09; N69 4.31 4.47 13.10; N71 -0.85 1.49 13.10; Ti74 0.95 1.49 14.26; Ti77 3.40 0.07 14.26; Ti81 3.40 2.91 14.25; F85 2.59 -1.58 15.40; F87 -0.08 3.03 15.39; F89 5.25 -0.04 15.39; F90 2.59 4.57 15.40; F93 5.25 3.03 15.39; F95 -0.08 -0.04 15.39; C109 5.09 3.55 20.18; C110 3.90 2.70 19.76; C111 3.84 2.52 18.25; C112 2.63 1.70 17.82; S113 2.58 1.50 15.99; H114 6.03 3.09 19.85; H115 5.03 4.54 19.74; H116 5.14 3.67 21.26; H117 2.97 3.16 20.11; H118 3.95 1.72 20.24; H119 3.80 3.50 17.76; H120 4.75 2.03 17.89; H121 1.69 2.18 18.09; H122 2.65 0.69 18.23"}}], "other_sorts_that_were_searched": [{"sort": "scission of its S–H bond", "equation": "BuSH → SBu* + H*, by S–H scission", "outcome": "The potential ranked it behind those above, so DFT didn't follow it."}], "rates": {"about": "Rates are by transition-state theory, from each named method's energies on r²SCAN+rVV10's structures, with a value for each temperature. The spread is the range of the methods' logarithms. rev-vdW-DF2 and optB88-vdW are close kin, so their agreement shows little. Gases are ideal, with their translation, rigid rotation, symmetry number and spin. Calculated vibrations are r²SCAN+rVV10's harmonic ones, of the whole molecule and of the surface's light atoms that it engages. A small imaginary one counts as real, and any under 50 cm⁻¹ is raised to that. Every site is taken to cover 0.2 nm², to match the calculated one, to ignore its neighbours and to trap each molecule that strikes it while it's empty. Desorption follows from that by detailed balance. “At once” marks a constant over kT/h, about 10¹³ s⁻¹, where this theory fails and no spread is given. A reaction's rate is how fast an unreacted site is converted for good, if that were its only reaction. A product can fall back until its by-product leaves, or until a further step uses it up, which is assumed to take a second. Only the time that a site spends unreacted is counted, so a rate can exceed that step's. The rate includes the wait for a molecule, so it can't exceed the collisions, and methods that all reach that limit may still differ on the barrier. Tunnelling, other conformers and a weakly bound molecule's free gliding are left out, so the spread isn't the whole error. These are single steps on an ideal face, and not rates of growth.", "celsius": [150, 250, 350, 450], "gas_pressure_Pa": 10, "log10_collisions_with_a_site_per_second": [4.4, 4.4, 4.3, 4.3], "the_whole_molecule": {"vibrations": "calculated", "entropy_of_adsorption_J_per_mol_K_at_250_C_and_1_bar": -164, "desorption": {"log10_rate_constant_per_second": {"r²SCAN+rVV10": [12.6, "at once", "at once", "at once"], "rev-vdW-DF2": ["at once", "at once", "at once", "at once"], "optB88-vdW": [11.3, 12.3, 13.0, "at once"]}}, "log10_share_of_sites_taken_if_it_did_not_react": {"r²SCAN+rVV10": [-8.2, -9.0, -9.6, -10.0], "rev-vdW-DF2": [-9.1, -9.8, -10.2, -10.5], "optB88-vdW": [-6.8, -7.9, -8.7, -9.2], "spread": [2.3, 1.9, 1.5, 1.3]}}, "reactions": [{"equation": "F* + BuSH → SBu* + HF", "vibrations": "calculated", "over_its_transition_state_from_the_bound_molecule": {"log10_prefactor_per_second_at_250_C": 11.1, "arrhenius_activation_energy_eV_at_250_C": {"r²SCAN+rVV10": 1.43, "rev-vdW-DF2": 1.63, "optB88-vdW": 1.73}, "log10_rate_constant_per_second": {"r²SCAN+rVV10": [-6.0, -2.7, -0.5, 1.1], "rev-vdW-DF2": [-8.3, -4.6, -2.1, -0.3], "optB88-vdW": [-9.6, -5.6, -3.0, -1.0], "spread": [3.6, 2.9, 2.5, 2.1]}}, "log10_reverse_rate_constant_per_second": {"r²SCAN+rVV10": [-4.3, -1.4, 0.6, 2.0], "rev-vdW-DF2": [-5.9, -2.7, -0.5, 1.1], "optB88-vdW": [-5.5, -2.3, -0.2, 1.3], "spread": [1.6, 1.3, 1.1, 0.9]}, "desorption_of_its_by_product": {"log10_prefactor_per_second_at_250_C": 14.7, "arrhenius_activation_energy_eV_at_250_C": {"r²SCAN+rVV10": 0.25, "rev-vdW-DF2": 0.21, "optB88-vdW": 0.25}, "log10_rate_constant_per_second": {"r²SCAN+rVV10": [11.7, 12.3, 12.7, 12.9], "rev-vdW-DF2": [12.2, 12.7, 13.0, "at once"], "optB88-vdW": [11.7, 12.3, 12.7, 12.9], "spread": [0.5, 0.4, 0.3, null]}}, "log10_chance_that_a_colliding_molecule_reacts_before_it_leaves": {"r²SCAN+rVV10": [-18.5, -16.1, -14.4, -13.2], "rev-vdW-DF2": [-21.8, -18.7, -16.6, -15.1], "optB88-vdW": [-20.8, -18.0, -16.0, -14.5], "spread": [3.3, 2.6, 2.2, 1.9]}, "log10_rate_per_site_per_second": {"r²SCAN+rVV10": [-14.1, -11.7, -10.1, -8.8], "rev-vdW-DF2": [-17.4, -14.4, -12.3, -10.8], "optB88-vdW": [-16.4, -13.6, -11.6, -10.2], "spread": [3.3, 2.7, 2.2, 2.0]}}]}, "run_times": ["placing of the adsorbate's starts, by geometry alone: 5 s on 4 vCPUs (AMD EPYC).", "relaxations with a learned potential, and not DFT, 2 runs (123 atoms): 2 to 31 s each on one shared H100.", "anneals by molecular dynamics, and relaxations with a learned potential, and not DFT, 2 runs (121 to 123 atoms): 48 to 58 s each on one shared H100.", "search for poses with the learned potential PET-MAD-S 1.6.0 and D3 (123 atoms): 1,215 s on 16 vCPUs (AMD EPYC).", "r²SCAN+rVV10 relaxation, with the learned potential PET-MAD choosing the steps, 11 runs (108 to 123 atoms): 150 to 1,092 s each on 16 vCPUs (AMD EPYC, Intel Xeon).", "r²SCAN+rVV10 single point, with a search for lower electronic states, 11 runs (108 to 123 atoms): 728 to 1,871 s each on 16 vCPUs (AMD EPYC, Intel Xeon).", "r²SCAN+rVV10 relaxation of a molecule in the DFT code, with the learned potential PET-MAD choosing the steps, 2 runs (2 to 15 atoms): 42 to 48 s each on 8 vCPUs (Intel Xeon).", "r²SCAN+rVV10 single point of a molecule in the DFT code, with a search for lower electronic states, 2 runs (2 to 15 atoms): 29 to 46 s each on 8 vCPUs (AMD EPYC, Intel Xeon).", "search for the step's paths with the learned potential PET-MAD and D3(BJ), 2 runs (123 atoms): 8,039 to 9,091 s each on 16 vCPUs (AMD EPYC, Intel Xeon).", "r²SCAN+rVV10 search for saddles and their ends in the DFT code, with the learned potential PET-MAD choosing the steps (123 atoms): 10,754 s on 32 vCPUs (Intel Xeon).", "rev-vdW-DF2 single point of a molecule in the DFT code, with a search for lower electronic states, 2 runs (2 to 15 atoms): 30 to 36 s each on 8 vCPUs (AMD EPYC, Intel Xeon).", "optB88-vdW single point of a molecule in the DFT code, with a search for lower electronic states, 2 runs (2 to 15 atoms): 29 to 37 s each on 8 vCPUs (AMD EPYC, Intel Xeon).", "RPBE single point of a molecule in the DFT code, with a search for lower electronic states, 2 runs (2 to 15 atoms): 17 to 20 s each on 8 vCPUs (AMD EPYC, Intel Xeon).", "rev-vdW-DF2 single point, with a search for lower electronic states, 2 runs (108 to 123 atoms): 376 to 557 s each on 16 vCPUs (AMD EPYC).", "optB88-vdW single point, with a search for lower electronic states, 2 runs (108 to 123 atoms): 308 to 386 s each on 16 vCPUs (AMD EPYC).", "RPBE single point, with a search for lower electronic states, 2 runs (108 to 123 atoms): 426 to 1,712 s each on 16 vCPUs (Intel Xeon).", "rev-vdW-DF2 single points on 5 structures in the DFT code, with a search for lower electronic states (123 atoms): 2,133 s on 16 vCPUs (AMD EPYC).", "optB88-vdW single points on 5 structures in the DFT code, with a search for lower electronic states (123 atoms): 1,959 s on 16 vCPUs (AMD EPYC).", "RPBE single points on 5 structures in the DFT code, with a search for lower electronic states (123 atoms): 2,049 s on 16 vCPUs (AMD EPYC).", "r²SCAN+rVV10 force constants by finite differences in the DFT code, 9 runs (108 to 123 atoms): 508 to 7,907 s each on 16 vCPUs (AMD EPYC, Intel Xeon).", "r²SCAN+rVV10 force constants by finite differences in the DFT code, 2 runs (2 to 15 atoms): 121 to 916 s each on 8 vCPUs (Intel Xeon)."]}